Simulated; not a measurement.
{"formula": "CoCO3", "space_group": "R-3c", "property": "the elastic constants, and the bulk, shear and Young's moduli", "method": {"name": "small strains, starting from the crystal as relaxed in revTPSS", "program": "VASP 6.6.1", "run_in": "revTPSS", "as_run": ["VASP strained the relaxed crystal, in revTPSS."], "by_quantity": ["bulk modulus: revTPSS, Hill's mean"], "in_general": "The cell is strained slightly along each independent direction, its atoms are relaxed, and the elastic constants are read from the stresses, in the ground state's own method and magnetic order. The moduli are Hill's means for a dense polycrystal at 0 K. They say how a perfect crystal gives at first, and nothing of when it yields or breaks. Our DFT code, VASP or ABINIT gives the forces and stresses, and our own scripts fit the constants to them. Outside our DFT code they also relax the atoms, and they correct VASP's stress for its cutoff."}, "notes": ["VASP strained the relaxed crystal, in revTPSS."], "values": {"bulk_modulus_in_GPa": 127, "shear_modulus_in_GPa": 58, "Young's_modulus_in_GPa": 150}, "structure": {"cell": {"a": 4.675, "c": 14.779}, "sites": [["Co", "6b", 0, 0, 0], ["C", "6a", 0, 0, 0.25], ["O", "18e", 0.2768, 0, 0.25]], "relaxed_in": "revTPSS", "starting_structure": "a measured one from the Crystallography Open Database"}, "notes_on_the_results": {"notes": ["Elastic constants in GPa (atoms relaxed under strains of about 1%, x along a and y in the plane of a and b, averaged over magnetic domains): C₁₁ = 252, C₁₂ = 110, C₁₃ = 80.9, C₃₃ = 149, C₄₄ = 53.1, C₁₄ = 18.3.", "A polycrystal, by Hill's mean: bulk modulus 127 GPa, shear modulus 57.7 GPa, Young's modulus 150 GPa, Poisson's ratio 0.30."]}, "run_times": {"this_calculation": ["The learned potential PET-OMat, finite-difference Hessian to precondition DFT's relaxation, 9 runs (20 atoms): 9 to 13 s each on 4 vCPUs, summing to 1.8 min.", "VASP, revTPSS relaxation in a fixed cell for the elastic constants, 5 runs (20 atoms, 90 k-points, spin-polarised): from 17 min (2 steps) to 23 min (3 steps) on 16 vCPUs, summing to 1.7 h.", "VASP, revTPSS relaxation in a fixed cell for the elastic constants, 4 runs (20 atoms, 90 k-points, spin-polarised): from 15 min (3 steps) to 30 min (5 steps) on 32 vCPUs (AMD EPYC), summing to 79 min.", "Together these used 70 vCPU-hours."]}}